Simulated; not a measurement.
{"formula": "La4IrPTe2", "space_group": "P2/m", "property": "relaxed structure and formation energy", "method": {"name": "r²SCAN+rVV10", "program": "dft"}, "notes": ["A learned potential took the relaxation's first steps, and DFT finished it. No distortion of lower symmetry was looked for, except any that an order of spins or orbitals brings, so the crystal may be unstable against one.", "The values with spin–orbit coupling rest on a further run, with no atom moved. All the others leave it out.", "The hull is built from a list of measured and predicted phases of these elements, in the same method. Most of those were relaxed by a learned potential and then loosely by DFT, which in a few left the potential's cell as it was.", "In our tests the cohesive energies of 22 transition metals missed by 0.4 eV per atom on average, and a compound carries its elements' errors in proportion.", "The states at the Fermi level are averaged over about 0.1 eV.", "A label such as La1 counts that element's sites, in the structure's order.", "Our list of phases has no other structure of this formula, so none was compared."], "values": {"formation_energy_eV_per_atom": -1.578, "energy_above_hull_meV_per_atom": 35, "cohesive_energy_eV_per_atom": 5.71, "band_gap_eV": 0.0, "states_at_fermi_level_per_eV_per_atom": 0.74, "unenhanced_sommerfeld_coefficient_mJ_per_K2_per_mol_of_atoms": 1.74, "density_g_per_cm3": 7.02, "volume_Å3_per_atom": 30.56, "magnetic_order": "none", "formation_energy_with_spin_orbit_eV_per_atom": -1.568, "band_gap_with_spin_orbit_eV": 0.0, "states_at_fermi_level_with_spin_orbit_per_eV_per_atom": 0.64, "dimensions_of_bonding": 3, "is_polar": false, "nearest_neighbours_Å": {"La–Ir": 2.82, "La–P": 2.96, "La–Te": 3.25}, "neighbours": {"La1": "1 Ir at 2.82 Å, 2 P at 3.02 Å, 3 Te (2 at 3.29 and 1 at 3.39 Å) and 2 La at 3.99 Å", "La2": "1 P at 2.96 Å, 2 Ir at 3.00 Å, 3 Te (1 at 3.25 and 2 at 3.30 Å) and 2 La at 3.99 Å", "Ir": "6 La (2 at 2.82 and 4 at 3.00 Å) [octahedron, angles 87 to 93°]", "P": "6 La (2 at 2.96 and 4 at 3.02 Å)", "Te1": "6 La (2 at 3.25 and 4 at 3.29 Å)", "Te2": "6 La (4 at 3.30 and 2 at 3.39 Å)"}, "lowest_mixture_of_other_formulas": [{"formula": "La2PTe", "space_group": "R-3m", "share_of_atoms": 0.5, "formation_energy_eV_per_atom": -1.913, "structure_is_from": "Alexandria"}, {"formula": "La6IrTe5", "space_group": "C2/m", "share_of_atoms": 0.3, "formation_energy_eV_per_atom": -1.688, "structure_is_by_analogy": true}, {"formula": "LaIr", "space_group": "P6_3/mmc", "share_of_atoms": 0.2, "formation_energy_eV_per_atom": -0.748, "structure_is_from": "Alexandria"}], "energy_above_that_mixture_meV_per_atom": 35}, "structure": {"cell": {"a": 7.527, "b": 4.342, "c": 7.842, "beta": 107.46}, "sites": [["La", "2m", 0.2471, 0, 0.7917], ["La", "2n", 0.2385, 0.5, 0.2162], ["Ir", "1a", 0, 0, 0], ["P", "1e", 0.5, 0.5, 0], ["Te", "1f", 0, 0.5, 0.5], ["Te", "1g", 0.5, 0, 0.5]], "relaxed_in": "r²SCAN+rVV10", "before_relaxation": {"source": "a calculated one from the Alexandria database", "space_group": "P2/m", "cell": {"a": 7.57, "b": 4.343, "c": 7.879, "beta": 107.71}, "sites": [["La", "2m", 0.2515, 0, 0.7895], ["La", "2n", 0.2365, 0.5, 0.2139], ["Ir", "1a", 0, 0, 0], ["P", "1e", 0.5, 0.5, 0], ["Te", "1f", 0, 0.5, 0.5], ["Te", "1g", 0.5, 0, 0.5]]}}, "notes_on_the_results": {"notes": ["Through its 2 P and 3 Te, La1 shares edges with 8 La, and corners with 9 La (La–P/Te–La 81 to 180°). Through its 1 P and 3 Te, La2 shares edges with 5 La, and corners with 10 La (La–P/Te–La 81 to 180°). That count leaves out Ir.", "The formation energy is relative to double hcp La, fcc Ir, black P (measured enthalpies usually start from red P or else from white P, which lies higher) and trigonal Te.", "No lower state came from starting with parallel or opposed spins. The first, coarse run had moments, which died in the relaxation."], "on_the_method": {"known_error": "On compounds with a large volume per atom in our tests, it missed measured formation enthalpies by 0.06 eV per atom and volumes by 1.7% on average. Its competing phases and elements may have used any of our builds. Put on one zero, their energies agreed within 0.13 meV per atom in nine of ten, but about one magnetic run in fifty ended in another state."}}, "run_times": {"relaxation_and_ground_state": ["The learned potential PET-MAD, first guess at the structure, which DFT may not use (8 atoms): 10 s on 4 vCPUs (Intel Xeon).", "r²SCAN+rVV10 single point, 3 runs (8 atoms): from 14 s (140 k-points, light settings) to 15 s (36 k-points, spin-polarised) on 4 vCPUs (AMD EPYC), summing to 43 s.", "r²SCAN+rVV10 single point, 9 runs: from 10 s (8 atoms, 140 k-points, spin-polarised, light settings) to 32 s (16 atoms, 64 k-points, spin-polarised, light settings) on 16 vCPUs (AMD EPYC), summing to 2.2 min.", "r²SCAN+rVV10 relaxation, 2 runs (8 atoms, 144 k-points, spin-polarised, 6 steps): 36 to 39 s each on 16 vCPUs (AMD EPYC).", "r²SCAN+rVV10 single point with band energies (8 atoms, 200 k-points, bands at 265 k-points): 15 s on 16 vCPUs (AMD EPYC).", "r²SCAN+rVV10 single point with density of states (8 atoms, 80 k-points, 640-point k-mesh for the density of states): 11 s on 16 vCPUs (AMD EPYC).", "r²SCAN+rVV10+SOC single point with density of states (8 atoms, 80 k-points, 640-point k-mesh for the density of states): 46 s on 16 vCPUs (AMD EPYC).", "Together these used 77 vCPU-minutes."]}}